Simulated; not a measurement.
{"subject": "Segregation of N as an interstitial to the coincidence interface of NiAl(110) with two sheets of graphene", "series": ["Guests as interstitials at the coincidence interface of NiAl(110) with two sheets of graphene, in which the guest changes", "N as an interstitial at the interfaces of NiAl (CsCl type), in which the other material or the faces that meet changes"], "method": "Plane-wave PAW r²SCAN+rVV10 in our DFT code, at a cutoff of 510 eV, with no spin–orbit coupling, zero-point energy or entropy. The periodic cell has 188 sites and one guest for every 1.04 nm² of the interface, 8.6 Å from its images. Its size is fixed, and its second interface, whose atoms are held, is 13.7 Å away across the NiAl. The learned potential PET-MAD proposed forms at the interface from 66 starts. r²SCAN+rVV10 relaxed 10 of those forms, mostly the likeliest to be lowest. The perfect crystal, in a cell of 128 sites, was searched likewise. Throughout, the perfect crystal included, the guest is an added atom. It may prefer another sort of site, which isn't compared here. A guest beside a vacancy wasn't tried, and a large one may lie lower there. Nor was it tried on the sites of the C or inside that, where it may lie lower. Relaxations ran to 0.015 eV/Å, looser than the program's default, on 5 k-points with a Gaussian smearing of 0.25 eV. Each energy is a single point on 29 k-points, at a smearing of 0.15 eV, with a search for lower electronic states, extrapolated to no smearing. In those the program solves a few k-points and interpolates to the rest, which isn't its default, and the search's trials take a coarser mesh. The other cells' meshes are about as dense. The other methods are such single points on r²SCAN+rVV10's lowest structures, scaled to their own volume of NiAl: rev-vdW-DF2 (480 eV, lengths × 1.0083) and RPBE+D4 (480 eV, lengths × 0.9979). Neighbours are an element's atoms up to 1.25 times as far as its nearest. A segregation energy is a form's energy less that of the guest's lowest form in the perfect crystal, so a negative one means that the interface binds it. Whether the guest would dissolve or precipitate isn't tested.", "known_errors": "In our tests on 6 cases at interfaces, twice the area moved the lowest segregation energy by 0.04 eV on average (8% of the mean size, and at most 0.11 eV), and the change in the work of separation by 0.07 eV on average (8% of the mean size, and at most 0.18 eV). Harder searches on other potentials found a form over 0.05 eV lower, in the bulk or at the interface, in none of 20 random cases, and on the faces in 4 of 20. None of those tests had a compound wire or SiO2. An added guest in a conducting compound has many forms. ", "lab_check": "Too few measurements could be compared to pass or fail our segregation energies at interfaces. Against the only one, a loosely measured enthalpy at Al's interface with Al₂O₃, r²SCAN bound the guest too weakly, by 57% of the measured size.", "clean_interface": {"method": "r²SCAN+rVV10", "surface_cells_of_wire_and_partner": [9, 20], "angle_between_their_shortest_lattice_vectors_deg": 30.0, "wire_strain_percent": 0, "partner_principal_strains_percent": [0.8, -1.2], "wire_thickness_A": 13.7, "partner_thickness_A": 7.0, "wire_atoms_in_a_full_layer": 18, "wire_atoms_added_at_the_interface": 0, "wires_outer_layers": [{"atoms": 18, "spacing_from_the_partners_first_layer_A": 3.64}], "pairs_across_the_interface": {"Al-C": {"shortest_A": 3.58}, "Ni-C": {"shortest_A": 3.73}}, "work_of_separation_J_m2": 0.39, "work_of_parting_one_layer_within_the_wire_J_m2": 4.08, "found_by": "learned potentials' searches over translations and the number of the wire's formula units, with the lowest forms relaxed in r²SCAN+rVV10. The orientation and termination were chosen, and the interface was kept sharp."}, "in_the_perfect_crystal": [{"form": "interstitial", "r²SCAN+rVV10": {"nearest_site_of_the_clean_cell_A": 1.43, "guest_to_neighbours_A": {"Ni": [1.85, 1.85], "Al": [1.98, 1.98, 1.98, 1.98]}, "guest_Voronoi_volume_A3": 7.2, "largest_move_of_the_host_A": 0.42, "guest_Bader_charge_e": -2.29, "guest_Hirshfeld_moment_muB": 0.0}, "rev-vdW-DF2": {"guest_Hirshfeld_moment_muB": 0.0}, "RPBE+D4": {"guest_Hirshfeld_moment_muB": 0.0}}, {"form": "interstitial", "r²SCAN+rVV10": {"nearest_site_of_the_clean_cell_A": 1.43, "guest_to_neighbours_A": {"Al": [1.78, 1.78], "Ni": [2.0, 2.0, 2.0, 2.0]}, "guest_Voronoi_volume_A3": 7.1, "largest_move_of_the_host_A": 0.36, "guest_Bader_charge_e": -1.92, "guest_Hirshfeld_moment_muB": 0.0, "above_the_lowest_eV": 0.17}}], "at_the_interface": [{"form": "interstitial, 1.4 Å from the plane", "such_places_per_nm2": 0.96, "r²SCAN+rVV10": {"nearest_site_of_the_clean_cell_A": 1.5, "guest_to_neighbours_A": {"Ni": [1.84, 1.84], "Al": [1.97, 1.97, 2.29]}, "guest_Voronoi_volume_A3": 11.1, "largest_move_of_the_host_A": 0.37, "guest_Bader_charge_e": -1.97, "guest_Hirshfeld_moment_muB": 0.0, "segregation_energy_eV": -1.82}, "rev-vdW-DF2": {"guest_Hirshfeld_moment_muB": 0.0}, "RPBE+D4": {"guest_Hirshfeld_moment_muB": 0.0}}, {"form": "interstitial, 1.4 Å from the plane", "such_places_per_nm2": 1.92, "r²SCAN+rVV10": {"nearest_site_of_the_clean_cell_A": 1.5, "guest_to_neighbours_A": {"Ni": [1.84, 1.84], "Al": [1.96, 1.97, 2.28]}, "guest_Voronoi_volume_A3": 11.1, "largest_move_of_the_host_A": 0.37, "guest_Bader_charge_e": -1.97, "guest_Hirshfeld_moment_muB": 0.0, "segregation_energy_eV": -1.82}}, {"form": "interstitial, 1.4 Å from the plane", "such_places_per_nm2": 1.92, "r²SCAN+rVV10": {"nearest_site_of_the_clean_cell_A": 1.5, "guest_to_neighbours_A": {"Ni": [1.84, 1.84], "Al": [1.96, 1.97, 2.28]}, "guest_Voronoi_volume_A3": 11.1, "largest_move_of_the_host_A": 0.37, "guest_Bader_charge_e": -1.97, "guest_Hirshfeld_moment_muB": 0.0, "segregation_energy_eV": -1.82}}, {"form": "interstitial, 1.4 Å from the plane", "such_places_per_nm2": 0.96, "r²SCAN+rVV10": {"nearest_site_of_the_clean_cell_A": 1.5, "guest_to_neighbours_A": {"Ni": [1.84, 1.84], "Al": [1.97, 1.97, 2.29]}, "guest_Voronoi_volume_A3": 11.1, "largest_move_of_the_host_A": 0.37, "guest_Bader_charge_e": -1.97, "guest_Hirshfeld_moment_muB": 0.0, "segregation_energy_eV": -1.82}}, {"form": "interstitial, 1.4 Å from the plane", "such_places_per_nm2": 0.96, "r²SCAN+rVV10": {"nearest_site_of_the_clean_cell_A": 1.5, "guest_to_neighbours_A": {"Ni": [1.84, 1.84], "Al": [1.96, 1.96, 2.27]}, "guest_Voronoi_volume_A3": 11.0, "largest_move_of_the_host_A": 0.37, "guest_Bader_charge_e": -1.98, "guest_Hirshfeld_moment_muB": 0.0, "segregation_energy_eV": -1.81}}, {"form": "interstitial, 1.4 Å from the plane", "such_places_per_nm2": 1.92, "r²SCAN+rVV10": {"nearest_site_of_the_clean_cell_A": 1.5, "guest_to_neighbours_A": {"Ni": [1.84, 1.84], "Al": [1.97, 1.97, 2.29]}, "guest_Voronoi_volume_A3": 11.1, "largest_move_of_the_host_A": 0.37, "guest_Bader_charge_e": -1.97, "guest_Hirshfeld_moment_muB": 0.0, "segregation_energy_eV": -1.81}}], "lowest_form": {"segregation_energy_eV": {"r²SCAN+rVV10": -1.82, "rev-vdW-DF2": -1.54, "RPBE+D4": -1.63}, "agreement": "The methods agree on the sign. In r²SCAN+rVV10, rev-vdW-DF2 and RPBE+D4 the interface binds the guest. They span 0.28 eV, or 15% of the largest.", "second_code": "On the same structures and the relaxations' k-points, VASP's r²SCAN+rVV10 differs from our DFT code's by -0.197 eV, or 10.8% of the value."}, "cohesion": {"method": "The cell is parted between its two materials by 13 Å of vacuum, with a dipole correction, and relaxed. The change in the work of separation is the guest's energy on the faces less that in its lowest form at the interface (Rice and Wang's measure), so a positive one strengthens it and a negative one embrittles it. This is ideal brittle parting, with no plasticity, and it matters only as far as the guest gathers there. r²SCAN+rVV10 relaxed 5 of the potential's forms on the faces. The two materials stay joined at the cell's second interface.", "lab_check": "This sort missed its lab check, of the sign of a guest's effect on adhesion. With the guest in the lowest form that counted on either face, r²SCAN (in some cases r²SCAN+rVV10) had the right sign in 12 of 13 cases where it lowers a measured adhesion, and in 6 of 11 where it raises one (3 of 11 before we found values on oxides' faces unsound, and stopped counting them). With the guest kept on the wire's face those were 9 of 13 and 9 of 11. Most of the measurements are loose, and a bare face can be far more reactive than a real one.", "with_the_guest_on_the_face_of_the_wire": {"form": "added, 0.3 Å beyond the outermost plane of the face of NiAl", "r²SCAN+rVV10": {"guest_to_neighbours_A": {"Ni": [1.84, 1.84], "Al": [1.96, 1.96, 2.29]}, "largest_move_of_the_host_A": 0.37, "guest_Bader_charge_e": -1.97, "guest_Hirshfeld_moment_muB": 0.0, "change_in_work_function_eV": -0.1, "segregation_energy_eV": -1.77}, "rev-vdW-DF2": {"guest_Hirshfeld_moment_muB": 0.0}, "RPBE+D4": {"guest_Hirshfeld_moment_muB": 0.0}, "change_in_work_of_separation_eV_per_guest": {"r²SCAN+rVV10": 0.05, "rev-vdW-DF2": 0.04, "RPBE+D4": 0.07}, "at_this_coverage": {"r²SCAN+rVV10": {"J_m2": 0.01, "percent_of_the_clean_work": 2.0}}, "agreement": "In RPBE+D4 it raises the work of separation of the interface. In r²SCAN+rVV10 and rev-vdW-DF2 the value is within 0.05 eV of zero. They span 0.03 eV, or 43% of the largest."}, "with_the_guest_on_the_face_of_the_other_material": {"form": "added, 1.7 Å beyond the outermost plane of the face of C", "r²SCAN+rVV10": {"guest_to_neighbours_A": {"C": [1.47, 1.47]}, "largest_move_of_the_host_A": 0.47, "guest_Bader_charge_e": -0.56, "guest_Hirshfeld_moment_muB": 0.75, "change_in_work_function_eV": 0.35, "segregation_energy_eV": 2.97}, "rev-vdW-DF2": {"guest_Hirshfeld_moment_muB": 0.57}, "RPBE+D4": {"guest_Hirshfeld_moment_muB": 0.59}, "change_in_work_of_separation_eV_per_guest": {"r²SCAN+rVV10": 4.79, "rev-vdW-DF2": 4.62, "RPBE+D4": 4.57}, "at_this_coverage": {"r²SCAN+rVV10": {"J_m2": 0.74, "percent_of_the_clean_work": 189.3}}, "agreement": "The methods agree on the sign. In r²SCAN+rVV10, rev-vdW-DF2 and RPBE+D4 it raises the work of this parting, which isn't the easiest. They span 0.22 eV, or 5% of the largest."}}, "structure": {"about": "The lowest form at the interface, relaxed in r²SCAN+rVV10, in Å, from the guest outwards. The interface is normal to z.", "cell": [[8.573, 0.0, 0.0], [0.0, 12.123, 0.0], [-4.121, 0.0, 20.717]], "atoms": "N 0.00 0.00 0.00; Ni -1.79 0.00 -0.41; Ni 1.79 0.00 -0.41; Al 0.00 -1.95 -0.27; Al 0.00 1.95 -0.27; Al 0.00 0.00 -2.29; C -0.08 0.03 3.25; Ni 1.42 2.02 -2.39; Ni 1.42 -2.02 -2.39; Ni -1.43 -2.02 -2.39; Ni -1.43 2.02 -2.39; C 0.64 -1.18 3.25; C 0.64 1.24 3.25; C -1.51 0.03 3.25; Al 2.92 -2.09 -0.30; Al 2.93 2.09 -0.29; Al -2.93 2.09 -0.30; Al -2.93 -2.09 -0.30; Al 2.89 0.00 -2.46; Al -2.90 0.00 -2.46; C 2.06 -1.18 3.25; C -0.08 -2.39 3.25; C 2.06 1.24 3.25; C -0.08 2.46 3.25; C -2.22 -1.18 3.25; C -2.22 1.24 3.25; Ni 1.39 4.00 -0.47; Ni 1.39 -4.00 -0.47; Ni -1.40 -4.01 -0.47; Ni -1.40 4.01 -0.47; C 2.78 0.03 3.25; C -1.51 -2.39 3.26; Ni 4.28 0.00 -0.51; C -1.51 2.46 3.26; Ni 1.40 0.00 -4.38; Ni -1.41 0.00 -4.38; Al 0.00 -4.03 -2.40; Al 0.00 4.03 -2.40; Al 0.00 -2.02 -4.40; Al 0.00 2.02 -4.40; C 2.78 -2.39 3.25; C 0.64 -3.61 3.26; C 2.78 2.46 3.25; C 0.64 3.67 3.26; C -3.65 -1.18 3.25; C -3.65 1.24 3.25; C 2.06 -3.61 3.26; C 2.06 3.67 3.26; Ni 4.28 -2.05 -2.45; Ni 4.28 2.05 -2.45; C -2.22 -3.61 3.26; C -2.22 3.67 3.26; C -4.37 0.03 3.25; Al 2.84 -4.05 -2.39; Al 2.84 4.05 -2.39; Al -2.85 -4.05 -2.39; Al -2.85 4.05 -2.39; Al 2.85 2.02 -4.43; Al 2.85 -2.02 -4.43; Al -2.85 -2.02 -4.43; Al -2.85 2.02 -4.43; C -0.08 -4.82 3.27; C -0.08 4.88 3.27; Ni 4.28 -4.10 -0.48; Ni 4.29 4.10 -0.48; C -4.37 -2.39 3.26; C -4.37 2.46 3.26; C -1.51 -4.82 3.26; C -1.51 4.88 3.27; Al 0.00 -6.06 -0.26; C -3.65 -3.61 3.26; C -3.65 3.67 3.26; Ni 1.42 -4.05 -4.42; Ni 1.42 4.05 -4.42; Ni -1.43 -4.05 -4.42; Ni -1.43 4.05 -4.42; Ni 4.28 0.00 -4.46; Al 0.00 0.00 -6.43; C 2.78 -4.82 3.27; C 2.78 4.88 3.27; Ni 1.41 -6.06 -2.39; Ni -1.41 6.06 -2.39; Al 2.81 6.06 -0.29; Al -2.82 -6.06 -0.29; C 0.65 -1.21 6.60; C 0.65 1.21 6.60; C 1.37 0.00 6.60; C -0.77 -1.21 6.60; C -0.77 1.21 6.60; C -1.49 0.00 6.60; C 0.64 -6.03 3.27; Ni 1.42 -2.02 -6.45; Ni 1.42 2.02 -6.45; Ni -1.42 -2.02 -6.45; Ni -1.42 2.02 -6.45; Al 2.84 0.00 -6.44; Al -2.85 0.00 -6.44; C 2.06 -6.03 3.27; C 1.37 -2.42 6.60; C 1.37 2.43 6.60; C 2.80 0.00 6.60; C -1.49 -2.42 6.60; C -1.49 2.43 6.60; C -2.22 -6.03 3.26; C -2.92 0.00 6.60; C -4.37 -4.82 3.26; C -4.37 4.88 3.26; Ni 4.28 4.04 -4.40; Ni 4.28 -4.04 -4.40; Al 0.00 -6.06 -4.42; C 0.65 -3.64 6.60; C 0.65 3.64 6.60; C 2.79 -2.42 6.60; C 2.79 2.43 6.60; C -0.77 -3.64 6.60; C -0.77 3.64 6.60; Al 0.00 -4.04 -6.44; Al 0.00 4.05 -6.44; C -2.92 -2.42 6.60; C -2.92 2.43 6.60; C -3.63 -1.21 6.60; C -3.63 1.21 6.60; C -3.65 -6.03 3.26; Ni 4.28 -6.06 -2.38; Ni 4.28 -2.01 -6.46; Ni 4.28 2.01 -6.46; Al 2.86 -6.06 -4.41; Al -2.86 6.06 -4.41; Al 2.86 -4.04 -6.44; Al 2.86 4.04 -6.44; Al -2.86 -4.04 -6.44; Al -2.86 4.04 -6.44; C 1.37 -4.85 6.60; C 1.37 4.85 6.60; C -1.49 -4.85 6.60; C -1.49 4.85 6.60; C -3.63 -3.64 6.60; C -3.63 3.64 6.60; C -5.06 -1.21 6.60; C -5.06 1.21 6.60; Ni 1.42 0.00 -8.44; Ni -1.43 0.00 -8.44; C 2.80 -4.85 6.60; C 2.80 4.85 6.60; C -2.92 -4.85 6.60; C -2.92 4.85 6.60; Al 0.00 -2.02 -8.47; Al 0.00 2.02 -8.47; Ni 1.43 -6.06 -6.44; Ni -1.44 -6.06 -6.44; C 0.65 -6.06 6.60; C -0.77 -6.06 6.60; C -5.06 -3.64 6.60; C -5.06 3.64 6.60; Al 2.85 2.02 -8.47; Al 2.85 -2.02 -8.47; Ni 4.28 0.00 -8.45; Ni 1.43 -4.04 -8.45; Ni 1.43 4.04 -8.44; Ni -1.43 -4.04 -8.44; Ni -1.43 4.04 -8.44; C -3.63 -6.06 6.60; Ni 4.28 -6.06 -6.44; Al -1.27 0.00 10.15; Al 1.59 0.00 10.15; C -5.06 -6.06 6.60; Ni 4.28 -4.04 -8.45; Ni 4.28 4.04 -8.45; Al 0.00 -6.06 -8.47; Al 5.71 -2.02 -8.47; Al 5.71 2.02 -8.47; Ni 0.16 -2.02 10.34; Ni 0.16 2.02 10.34; Al 2.86 -6.06 -8.46; Ni -2.69 -2.02 10.33; Ni -2.69 2.02 10.33; Al -4.12 0.00 10.16; Al -1.27 -4.04 10.16; Al -1.27 4.04 10.16; Al 1.59 -4.04 10.16; Al 1.59 4.04 10.16; Al -4.12 -4.04 10.16; Al -4.12 4.04 10.16; Al 5.71 -6.06 -8.47; Ni -5.55 -2.02 10.33; Ni -5.55 2.02 10.33; Ni 0.16 -6.06 10.34; Ni -2.70 -6.06 10.34; Ni -5.55 -6.06 10.33"}, "run_times": ["r²SCAN+rVV10 stresses of the perfect crystal, for its lattice, in our DFT code (2 atoms): 11 s on 16 vCPUs (AMD EPYC).", "relaxations with the learned potential PET-MAD, which propose the guest's sites, 4 runs (128 to 188 atoms): 122 to 382 s each on 16 vCPUs (AMD EPYC, Intel Xeon).", "r²SCAN+rVV10 relaxation in our DFT code, 18 runs (128 to 189 atoms): 170 to 4,761 s each on 8 vCPUs (AMD EPYC, AMD EPYC 9755, Intel Xeon).", "r²SCAN+rVV10 single point, with a search for lower electronic states, in our DFT code, 11 runs (128 to 189 atoms): 248 to 2,068 s each on 16 vCPUs (AMD EPYC, AMD EPYC 9755, Intel Xeon).", "rev-vdW-DF2 stresses of the perfect crystal, for its lattice, in our DFT code (2 atoms): 11 s on 16 vCPUs (AMD EPYC).", "rev-vdW-DF2 single point, with a search for lower electronic states, in our DFT code, 3 runs (128 to 188 atoms): 159 to 1,278 s each on 16 vCPUs (AMD EPYC, Intel Xeon).", "RPBE+D4 stresses of the perfect crystal, for its lattice, in our DFT code (2 atoms): 8 s on 16 vCPUs (AMD EPYC).", "RPBE+D4 single point, with a search for lower electronic states, in our DFT code, 3 runs (128 to 188 atoms): 112 to 967 s each on 16 vCPUs (AMD EPYC, Intel Xeon).", "rev-vdW-DF2 single point, with a search for lower electronic states, in our DFT code, 4 runs (188 to 189 atoms): 26 to 36 s each on one H100.", "RPBE+D4 single point, with a search for lower electronic states, in our DFT code, 4 runs (188 to 189 atoms): 23 to 47 s each on one H100.", "r²SCAN+rVV10 relaxation in our DFT code, 2 runs (188 to 189 atoms): 677 to 1,564 s each on 16 vCPUs (AMD EPYC, Intel Xeon).", "r²SCAN+rVV10 relaxation in our DFT code, 8 runs (188 to 189 atoms): 21 to 44 s each on one H100.", "r²SCAN+rVV10 single point, with a search for lower electronic states, in our DFT code, 3 runs (189 atoms): 61 to 88 s each on one H100."]}